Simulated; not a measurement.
{"formula": "SrThNb2O8", "space_group": "I-4", "property": "spin–orbit splittings at the band edges", "method": {"name": "r²SCAN with spin–orbit coupling", "program": "dft", "known_error": "In our tests on 11 semiconductors with no atom heavier than tellurium, r²SCAN's split-off energies were typically 5% under the measured ones (in Carrier and Wei, arXiv:cond-mat/0403409), while its gaps are usually too narrow, and its spin splittings have had only one test against measurement (Sakano et al., arXiv:1205.3005)."}, "notes": ["The bands, and so the gap, were made self-consistent with spin–orbit coupling, with no atom moved.", "Coordinates of k are in the reciprocal axes of the conventional cell.", "The remaining notes are on the crystal's structure and ground state.", "In a wide-gap oxide of Ti, V, Nb, Ta, Mo or W, the gap in r²SCAN is typically 0 to 15% below the measured edge of absorption, by our tests."], "values": {"r²SCAN_gap_without_the_coupling_eV": 4.54, "r²SCAN_gap_with_the_coupling_eV": 4.49, "valence_top_at": "near k = (0.56, 0.08, 0.01)", "conduction_bottom_at": "zone-boundary point k = (0, 0, 1)", "valence_spin_splitting_meV": 95, "conduction_spin_splitting_meV": 0, "conduction_spin_splitting_coefficient_α_eV_Å": "under 0.05"}, "structure": {"cell": {"a": 5.373, "c": 11.512}, "sites": [["Sr", "2a", 0, 0, 0], ["Th", "2c", 0, 0.5, 0.25], ["Nb", "2b", 0, 0, 0.5], ["Nb", "2d", 0, 0.5, 0.75], ["O", "8g", 0.1548, 0.2434, 0.4093], ["O", "8g", 0.1733, 0.7443, 0.8322]], "relaxed_in": "r²SCAN", "starting_structure": "a calculated one from the Alexandria database"}, "ground_state": {"method": "r²SCAN", "program": "dft", "energy_above_hull_meV_per_atom": 20, "magnetic_order": "none"}, "notes_on_the_results": {"notes": ["Without the coupling, neither edge is a threefold level that lies clear of the other bands, so no split-off energy is given.", "Spins at the valence edge: the band's two branches lie 95 meV apart. The edge is a valley away from the k-points at which time reversal makes them meet, so it has no linear coefficient.", "Spins at the conduction edge: the band's two branches lie within 1 meV of each other. Near the zone-boundary point k = (0, 0, 1) they have no splitting that is linear in k, or one with a coefficient under 0.05 eV Å. The fit gives about 0.022, which is too small to be resolved here."]}, "run_times": {"this_property": ["r²SCAN+SOC single point with band energies (12 atoms, 75 k-points, with a search for the band edges over many further k-points): 12 s on 16 vCPUs (AMD EPYC)."]}}